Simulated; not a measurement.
{"formula": "Ca2CuZn2P3", "space_group": "P6_3/mmc", "property": "lattice thermal conductivity", "of": {"temperature_K": 300}, "method": {"name": "the phonons' Boltzmann equation with three-phonon, four-phonon and isotope scattering, and wave-like tunnelling between branches, on forces from r²SCAN", "program": "The DFT code, phono3py 4.13 and FourPhonon 1.3, with our own scripts for the force constants", "known_error": "In our test of r²SCAN near 300 K on 44 crystals that are bonded in three dimensions, it lay typically 13% above single crystals' measured values and 50% above polycrystals', and one in ten was off by a factor of 2."}, "notes": ["The conductivity is a mean over directions, for the perfect lattice as it is at 0 K, whether or not that survives to this temperature.", "The force constants were fitted to the forces in 54 randomly displaced supercells, with Born charges found by perturbation theory with r²SCAN.", "The strongest bonds set the cubic forces' share, which says little of a loosely held atom.", "The carriers' medians are weighted by the heat that each mode carries, and that of the free path needn't be the product of the other two. These medians follow whichever modes still carry the heat, so more scattering can raise them.", "Branches are counted from the lowest at each wavevector.", "The phonons' mesh has 507 wavevectors, and a listed mode's share of the heat is that of all its equivalent wavevectors together. The modes nearest Γ also stand for the longer waves that the mesh misses, so their shares, and those of the lowest frequencies, depend on the mesh.", "Tunnelling between branches is in the conductivity, and is left out of the shares of the heat and of the medians.", "The grains' walls are taken to scatter every phonon. The values by axis within one grain have the bulk crystal's tunnelling.", "An element's sites are numbered in the order in which the structure lists them.", "Wavevectors q are in the reciprocal axes of the conventional cell."], "caution": "The crystal's structure or ground state is in some doubt; see the notes after the results.", "structure": {"cell": {"a": 4.015, "c": 21.465}, "sites": [["Ca", "4e", 0, 0, 0.1586], ["Cu", "2c", "1/3", "2/3", 0.25], ["Zn", "4f", "1/3", "2/3", 0.5424], ["P", "2d", "1/3", "2/3", 0.75], ["P", "4f", "1/3", "2/3", 0.0749]], "relaxed_in": "r²SCAN", "starting_structure": "a measured one from the Crystallography Open Database"}, "values": {"conductivity_W_per_m_K": 5.5, "conductivity_by_axis_W_per_m_K": {"a": 6.6, "b": 6.6, "c": 3.4}, "isotopically_pure_conductivity_W_per_m_K": 5.7, "conductivity_in_100_nm_grains_W_per_m_K": 3.6, "conductivity_by_axis_within_one_100_nm_grain_W_per_m_K": {"a": 4.5, "b": 4.5, "c": 1.8}, "frequency_below_which_heat_is_carried_in_100_nm_grains_cm-1": {"50%": 83, "90%": 149}, "percent_of_heat_by_the_lowest_three_branches_in_100_nm_grains": 34, "lattice_thermal_diffusivity_mm2_per_s": 2.7, "isochoric_heat_capacity_MJ_per_m3_K": 2.03, "heat_carriers": {"median_free_path_nm": 39, "median_speed_km_per_s": 3.1, "median_lifetime_ps": 12, "percent_of_heat_capacity_that_carries_half_the_heat": 0.99}, "frequency_below_which_heat_is_carried_cm-1": {"50%": 66, "90%": 127}, "percent_of_heat_by_frequency_cm-1": {"0 to 40": 21, "40 to 60": 26, "60 to 80": 16, "80 to 100": 17, "100 to 120": 9, "120 to 140": 4, "140 to 160": 2, "160 to 180": 1, "over 180": 5}, "percent_of_heat_by_branch": {"1": 13, "2": 16, "3": 17, "4": 6, "5": 10, "6": 5, "7 to 48": 33}, "modes_that_carry_the_most_heat": [{"branch": 3, "at": "q = (1/13, 0, 0)", "equivalent_wavevectors": 6, "frequency_cm-1": 47, "speed_km_per_s": 6.1, "lifetime_ps": 32, "percent_of_heat": 7.4}, {"branch": 5, "at": "q = (1/13, 0, 1/3)", "equivalent_wavevectors": 12, "frequency_cm-1": 53, "speed_km_per_s": 5.7, "lifetime_ps": 19, "percent_of_heat": 6.2}, {"branch": 1, "at": "q = (1/13, 0, 1/3)", "equivalent_wavevectors": 12, "frequency_cm-1": 31, "speed_km_per_s": 3.3, "lifetime_ps": 43, "percent_of_heat": 4.7}, {"branch": 2, "at": "q = (1/13, 0, 1/3)", "equivalent_wavevectors": 12, "frequency_cm-1": 33, "speed_km_per_s": 3.5, "lifetime_ps": 35, "percent_of_heat": 4.3}, {"branch": 3, "at": "q = (0, 0, 1/3)", "equivalent_wavevectors": 2, "frequency_cm-1": 28, "speed_km_per_s": 5.4, "lifetime_ps": 83, "percent_of_heat": 3.6}, {"branch": 2, "at": "q = (1/13, 0, 0)", "equivalent_wavevectors": 6, "frequency_cm-1": 28, "speed_km_per_s": 3.6, "lifetime_ps": 42, "percent_of_heat": 3.4}, {"branch": 1, "at": "q = (1/13, 0, 0)", "equivalent_wavevectors": 6, "frequency_cm-1": 24, "speed_km_per_s": 3.2, "lifetime_ps": 33, "percent_of_heat": 2.1}, {"branch": 4, "at": "q = (1/13, 0, 1/3)", "equivalent_wavevectors": 12, "frequency_cm-1": 44, "speed_km_per_s": 3.1, "lifetime_ps": 25, "percent_of_heat": 1.7}], "heat_capacity_weighted_anharmonic_linewidth_percent_of_frequency": 2.0, "cubic_forces_at_classical_thermal_displacements_percent_of_harmonic": 22, "four_phonon_percent_of_heat_carrying_phonons_scattering": 6, "tunnelling_percent_of_conductivity": 3}, "ground_state": {"method": "r²SCAN", "program": "dft", "energy_above_hull_meV_per_atom": 0, "magnetic_order": "none"}, "notes_on_the_results": {"notes": ["The conductivity would be 7% higher without four-phonon scattering, and unchanged in the relaxation-time approximation.", "Our own correction for the longest sound waves, which phono3py's mesh samples poorly, gives 13% of the conductivity.", "Tunnelling isn't calculated again for the mean values without four-phonon scattering, with one isotope of each element and in grains, but is held at 0.18 W/(m K).", "By the fitted force constants, the lowest optical mode at Γ is 44 cm⁻¹, moving the atoms mostly perpendicular to c, with 30% of its kinetic energy on Cu, 26% on Ca, 24% on P (13% on P1 and 11% on P2) and 19% on Zn; and the lowest mode of the waves that double the cell, at A, is 24 cm⁻¹, moving the atoms mostly perpendicular to c, with 35% of its kinetic energy on Zn, 25% on P (17% on P2), 22% on Ca and 18% on Cu. Under 40 cm⁻¹ the fit can be off by tens of cm⁻¹, and can hide a weak instability.", "A separate calculation of its harmonic spectrum, by frozen waves, found no imaginary mode at its own wavevectors.", "The remaining notes are on the crystal's structure and ground state.", "In r²SCAN, a gap as narrow as this crystal's is often half the real one, or less."]}, "run_times": {"this_property": ["Drawing of randomly displaced supercells: 2 s on 4 vCPUs (AMD EPYC).", "r²SCAN single point, 58 runs: from 28 s (48 atoms, 36 k-points) to 1.7 min (80 atoms, 36 k-points) on 16 vCPUs (AMD EPYC), summing to 55 min.", "r²SCAN DFPT permittivity and Born charges with their ground state (16 atoms, 162 k-points, further k-points of its own for the field's response): 88 s on 16 vCPUs (AMD EPYC).", "phono3py and FourPhonon, phonon Boltzmann transport with three-phonon scattering and randomly sampled four-phonon processes, after a fit of force constants to given forces (16 atoms, 507 three-phonon q-points): 3.9 min on 16 vCPUs (AMD EPYC).", "Together these used 16 vCPU-hours."]}}